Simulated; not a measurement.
{"formula": "La2Au3Si", "space_group": "Fmmm", "property": "orbital make-up of the electronic states", "method": {"name": "r²SCAN, with Löwdin's projections of the states", "program": "our DFT code", "known_error": "In our tests on 61 crystals, our DFT code and VASP agreed within 0.05 eV on a centre and 1 point on a share nine times in ten, but another choice of orbitals often changes a share by 10 to 60% of itself, and typically moves a centre by 0.1 eV, or by 0.3 for an early metal's d and 0.7 for a metal's p."}, "notes": ["Our DFT code projects the states on free atoms' orbitals, made orthogonal by Löwdin's method, and our own script averages over energy, so counts and shares are approximate.", "A shell's centre is the mean energy of the middle 80% of its filled states, over all its element's atoms, and its marks are the means around their 10% and 90% points. Its count includes its share of the bonds, so a formally empty shell has one too.", "Energies are from the Fermi level, and states are counted down to −12 eV, or −17 for La 5d and Si 3p. A shell may have gaps between its marks, so its centre is a mean and needn't be a level. Weight in a distant band can pull a mark far out, and the centre too.", "Densities of states are of both spins, and are converged to about 5%, except beside narrow peaks and in dips. Those at the Fermi level are averaged over about 0.1 eV, so beside a steep edge they take in its tail.", "The rest of the states lies in shells that aren't named, such as most elements' outer s, or in no orbital, as between the atoms. Most metals' empty p shells aren't projected on, so their neighbours' counts and shares take in part of that weight.", "The d shell of La is wide enough to take in part of the neighbours' states, so its weight in the filled states and at the Fermi level can be too high.", "The f shell of La is empty in the free atom, so its count is mixed in from other states, and its weight in the filled states and at the Fermi level depends much on the projection.", "These states are calculated without spin–orbit coupling, which would split Au 5d."], "structure": {"cell": {"a": 7.885, "b": 9.159, "c": 15.86}, "sites": [["La", "8f", 0.25, 0.25, 0.25], ["La", "8g", 0.2355, 0, 0], ["Au", "8i", 0, 0, 0.1758], ["Au", "16m", 0, 0.2355, 0.4126], ["Si", "8i", 0, 0, 0.3354]], "relaxed_in": "r²SCAN", "starting_structure": "a calculated one from the Alexandria database"}, "values": {"filled_shells": {"La 5d": {"electrons_per_atom": 2.1, "centre_eV": -2.73, "lower_mark_eV": -6.4, "upper_mark_eV": -0.3}, "La 4f": {"electrons_per_atom": 0.2, "centre_eV": -2.11, "lower_mark_eV": -5.5, "upper_mark_eV": -0.2}, "Au 5d": {"electrons_per_atom": 9.6, "centre_eV": -4.96, "lower_mark_eV": -6.1, "upper_mark_eV": -3.7}, "Si 3p": {"electrons_per_atom": 3.2, "centre_eV": -2.53, "lower_mark_eV": -5.9, "upper_mark_eV": -0.5}}, "states_at_the_fermi_level_per_eV_per_atom": 0.56, "mean_states_per_eV_per_atom_in_ranges_from_the_fermi_level": {"−1.5 to 0 eV": 0.56, "−0.3 to 0 eV": 0.55, "0 to 0.3 eV": 0.59, "0 to 1.5 eV": 0.68}, "shares_at_the_fermi_level_percent": {"La 5d": 52, "Si 3p": 13, "La 4f": 7, "Au 5d": 6, "the rest": 22}, "states_at_the_fermi_level_per_eV_per_atom_of_its_element": {"La 5d": 0.88, "La 4f": 0.11, "Au 5d": 0.069, "Si 3p": 0.45}}, "ground_state": {"method": "r²SCAN", "program": "our DFT code", "energy_above_hull_meV_per_atom": 15, "magnetic_order": "none"}, "notes_on_the_results": {"notes": ["Within 1.5 eV of the Fermi level the density of states, per eV and atom and averaged over about 0.1 eV, is highest (0.90) at +1.40 eV. Within 1.5 eV of the Fermi level it is lowest (0.45) at −0.35 eV."]}, "run_times": {"this_property": ["Our DFT code, r²SCAN single point with density of states (12 atoms, 7×7×7 k-mesh, 12×12×12 k-mesh for the density of states): 48 s on 16 vCPUs (AMD EPYC)."]}}